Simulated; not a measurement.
{"formula": "CaBi2O4", "space_group": "C2/c", "property": "spin–orbit splittings at the band edges", "method": {"name": "r²SCAN with spin–orbit coupling", "program": "dft", "known_error": "In our tests on 11 semiconductors with no atom heavier than tellurium, r²SCAN's split-off energies were typically 5% under the measured ones (in Carrier and Wei, arXiv:cond-mat/0403409), while its gaps are usually too narrow, and its spin splittings have had only one test against measurement (Sakano et al., arXiv:1205.3005)."}, "notes": ["The bands, and so the gap, were made self-consistent with spin–orbit coupling, with no atom moved.", "The crystal has an inversion, which with time reversal keeps every level twofold, so no band's spins are split.", "Coordinates of k are in the reciprocal axes of the conventional cell.", "The remaining notes are on the crystal's structure and ground state.", "With spin–orbit coupling a gap in r²SCAN is usually too narrow, so it needn't be nearer the real one than the gap without."], "caution": "The crystal's structure or ground state is in some doubt; see the notes after the results.", "structure": {"cell": {"a": 16.814, "b": 11.64, "c": 12.342, "beta": 125.02}, "sites": [["Ca", "8f", 0.0469, 0.1007, 0.4188], ["Ca", "8f", 0.2066, 0.2129, 0.3365], ["Bi", "8f", 0.0624, 0.4065, 0.4395], ["Bi", "8f", 0.0844, 0.26, 0.9888], ["Bi", "8f", 0.1472, 0.0976, 0.7683], ["Bi", "8f", 0.1911, 0.4618, 0.7844], ["O", "8f", 0.004, 0.1069, 0.9242], ["O", "8f", 0.0597, 0.3657, 0.6054], ["O", "8f", 0.0644, 0.2834, 0.1392], ["O", "8f", 0.1019, 0.062, 0.2844], ["O", "8f", 0.1452, 0.2722, 0.4532], ["O", "8f", 0.1873, 0.0826, 0.6356], ["O", "8f", 0.2002, 0.4899, 0.6216], ["O", "8f", 0.2239, 0.1844, 0.1595]], "relaxed_in": "r²SCAN", "starting_structure": "a calculated one from the Materials Project"}, "values": {"r²SCAN_gap_without_the_coupling_eV": 3.03, "r²SCAN_gap_with_the_coupling_eV": 2.91, "valence_top_at": "Γ", "conduction_bottom_at": "zone-boundary point k = (1, 0, 0)", "valence_spin_splitting_meV": 0, "valence_spin_splitting_coefficient_α_eV_Å": 0, "conduction_spin_splitting_meV": 0, "conduction_spin_splitting_coefficient_α_eV_Å": 0}, "ground_state": {"method": "r²SCAN", "program": "dft", "energy_above_hull_meV_per_atom": 0, "magnetic_order": "none"}, "notes_on_the_results": {"notes": ["Without the coupling, neither edge is a threefold level that lies clear of the other bands, so no split-off energy is given.", "The remaining notes are on the crystal's structure and ground state.", "Learned potentials relaxed some other structures of this formula and put them higher, and DFT didn't calculate them, so one may still be lower.", "The ground state's band edges weren't searched for again with spin–orbit coupling, so its gap with that may be too wide.", "Without spin–orbit coupling, a wide gap in r²SCAN of an oxide of Bi is typically within about 10% of the measured edge of absorption."]}, "run_times": {"this_property": ["r²SCAN+SOC single point with band energies (56 atoms, 12 k-points, with a search for the band edges over many further k-points): 73 s on 16 vCPUs (AMD EPYC)."]}}